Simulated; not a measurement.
{"formula": "Ir2MnGa", "space_group": "Fm-3m", "property": "vacancy", "of": {"defect": "Ir vacancy", "charge": 0}, "method": {"name": "r²SCAN supercell, relaxed in a fixed cell", "program": "dft", "known_error": "In 25 pure metals the vacancy's energy was 0.3 eV from the measured one on average and up to 1.1 eV off; no alloy or metallic compound was checked, and of magnetic compounds only two oxides, whose O vacancies were 0.3 and 0.9 eV too high."}, "notes": ["It is in an antiferromagnetic supercell of 56 atoms that repeats every 9.6 Å.", "In the compound the chemical potential of Ir is at most its element's, and wherever it is lower, the vacancy costs less by as much.", "The values leave out spin–orbit coupling.", "The remaining notes are on the crystal's structure and ground state.", "r²SCAN can give a metal moments that are too large, or that the real one lacks, and can choose the wrong order."], "caution": "The crystal's structure or ground state is in some doubt; see the notes after the results.", "values": {"formation_energy_with_its_atom_put_in_its_element_eV": 0.47, "the_same_with_no_atom_moved_eV": 1.06, "element_as": "fcc Ir (space group Fm-3m)", "change_of_net_moment_muB": 0.0}, "structure": {"cell": {"a": 6.053}, "sites": [["Ir", "8c", 0.25, 0.25, 0.25], ["Mn", "4a", 0, 0, 0], ["Ga", "4b", 0.5, 0.5, 0.5]], "relaxed_in": "r²SCAN", "starting_structure": "a calculated one from the Materials Cloud three-dimensional crystals database, as copied in the data set Massive Atomic Diversity"}, "ground_state": {"method": "r²SCAN", "program": "dft", "energy_above_hull_meV_per_atom": 0, "magnetic_order": "antiferromagnetic"}, "notes_on_the_results": {"notes": ["Relaxing moves the nearest atoms: 4 Mn by 0.17 Å inwards; 4 Ga by 0.10 Å inwards; 6 Ir by 0.04 Å outwards.", "A learned potential (PET-OMat) gave DFT its first guess, and found no other low minimum by pushing the atoms around this vacancy.", "The remaining notes are on the crystal's structure and ground state.", "In its magnetic order, a distortion shifts atoms by up to 0.01 Å, which is averaged out in the structure that is given."]}, "run_times": {"this_property": ["The learned potential PET-OMat, relaxations of a supercell with a vacancy (55 atoms, 1 defect position): 25 s on 16 vCPUs (AMD EPYC).", "r²SCAN relaxation in a fixed cell, 2 runs (3×3×3 k-mesh, spin-polarised): 67 s (56 atoms, 4 steps) and 89 s (55 atoms, 5 steps) on 16 vCPUs (AMD EPYC).", "r²SCAN single point, 3 runs (spin-polarised): from 14 s (8 atoms, 1,225 k-points) to 3.2 min (55 atoms, 175 k-points) on 16 vCPUs (AMD EPYC), summing to 4.1 min.", "r²SCAN single point (8 atoms, 189 k-points, spin-polarised): 9 s on 4 vCPUs (AMD EPYC).", "Together these used 1.9 vCPU-hours.", "Its runs, timed or not, include those on the perfect crystal, but not any shared ones behind its element's energy."]}}